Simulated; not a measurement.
{"formula": "ZrSe2Br2", "space_group": "C2/m", "property": "effective masses", "method": {"name": "r²SCAN+rVV10 without spin–orbit coupling or phonons, as the bare bands' conductivity masses, averaged over each edge's carriers at 300 K", "program": "The DFT code and BoltzTraP2 26.3.1", "known_error": "In our tests against HSE06 with spin–orbit coupling, r²SCAN's mean masses were 8% off for the electrons of 12 semiconductors and 13% off for the holes of nine, which were mostly too light."}, "notes": ["The layers lie in the ab plane.", "A carrier's mass is the harmonic mean over directions.", "The distance to the next band is the least at one k-point, among the states within 0.1 eV of the edge.", "Coordinates of k are in the reciprocal axes of the conventional cell.", "The remaining notes are on the crystal's structure and ground state.", "The gap in r²SCAN+rVV10 is typically 20 to 30% too narrow, by our tests."], "values": {"electron_mass_mₑ": 0.87, "electron_masses_by_direction_mₑ": {"at 8° from [10−1]": 0.54, "along b": 1.1, "at 6° from [101]": 1.6}, "electron_mass_within_layers_mₑ": 0.78, "electron_density_of_states_mass_mₑ": 1.5, "effective_density_of_conduction_states_at_300_K_per_cm3": 4.4e+19, "conduction_bottom_at": "near k = (0.52, 0.01, −0.56)", "distance_to_the_next_conduction_band_eV": 0.22, "hole_mass_mₑ": 2.1, "hole_masses_by_direction_mₑ": {"at 5° from [101]": 0.88, "at 3° from [10−1]": 4.1, "along b": 21}, "hole_mass_within_layers_mₑ": 3.2, "hole_density_of_states_mass_mₑ": 5.4, "effective_density_of_valence_states_at_300_K_per_cm3": 3.2e+20, "valence_top_at": "near k = (0.38, 0, −0.41)", "distance_to_the_next_valence_band_eV": 0.39}, "structure": {"cell": {"a": 6.765, "b": 12.475, "c": 7.015, "beta": 111.69}, "sites": [["Zr", "4g", 0, 0.1412, 0], ["Se", "4i", 0.1367, 0, 0.329], ["Se", "4i", 0.3339, 0, 0.1184], ["Br", "8j", 0.2279, 0.2114, 0.7569]], "relaxed_in": "r²SCAN+rVV10", "starting_structure": "a calculated one, made by putting other elements into a structure from the Materials Project or the Crystallography Open Database and relaxing it with the learned potential PET-OMat"}, "ground_state": {"method": "r²SCAN+rVV10", "program": "dft", "energy_above_hull_meV_per_atom": 0, "magnetic_order": "none"}, "run_times": {"this_property": ["r²SCAN+rVV10 single point with band energies, 5 runs (10 atoms, 36 k-points): from 9 s (bands at 68 k-points) to 14 s (bands at 320 k-points) on 16 vCPUs, summing to 57 s.", "r²SCAN+rVV10 single point with band energies (10 atoms, 36 k-points, bands at 2 k-points): 7 s on 4 vCPUs (AMD EPYC).", "BoltzTraP2, band interpolation and Boltzmann transport (10 atoms, 4 bands, 564 irreducible k-points): 6 s on 4 vCPUs (Intel Xeon).", "Together these used 16 vCPU-minutes."]}}